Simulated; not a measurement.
{"formula": "NaBaSeF", "space_group": "P4/nmm", "property": "electric field gradients and quadrupole couplings", "method": {"name": "r²SCAN+rVV10", "program": "dft", "known_error": "In our tests on 74 crystals, 83 quadrupole couplings of various elements lay typically 10% from the measured ones, and within 25% four times in five, though small ones can be far off."}, "notes": ["The gradients are for atoms at rest. Vzz is the tensor's principal value of largest size. A coupling is the size of eQVzz/h, for the isotope's tabulated quadrupole moment Q (Stone, IAEA, INDC(NDS)-0833, 2021).", "The remaining notes are on the crystal's structure and ground state.", "The gap in r²SCAN+rVV10 is typically 20 to 30% too narrow, by our tests."], "structure": {"origin_choice": 2, "cell": {"a": 4.418, "c": 9.77}, "sites": [["Na", "2a", 0.75, 0.25, 0], ["Ba", "2c", 0.25, 0.25, 0.3519], ["Se", "2c", 0.25, 0.25, 0.8133], ["F", "2b", 0.75, 0.25, 0.5]], "relaxed_in": "r²SCAN+rVV10", "starting_structure": "a calculated one, made by putting other elements into a structure from the Materials Project or the Crystallography Open Database and relaxing it with the learned potential PET-OMat"}, "values": {"sites": {"Na": {"Vzz_1e21_V_per_m2": -0.61, "asymmetry": 0.0, "Vzz_axis": "along c", "isotope": "23Na", "quadrupole_coupling_size_MHz": 1.54, "highest_NQR_line_MHz": 0.768}, "Ba": {"Vzz_1e21_V_per_m2": 6.97, "asymmetry": 0.0, "isotope": "137Ba", "quadrupole_coupling_size_MHz": 39.8, "highest_NQR_line_MHz": 19.9}, "Se": {"Vzz_1e21_V_per_m2": 1.0, "asymmetry": 0.0}, "F": {"Vzz_1e21_V_per_m2": -0.053, "asymmetry": 0.0}}}, "ground_state": {"method": "r²SCAN+rVV10", "program": "dft", "energy_above_hull_meV_per_atom": 35, "magnetic_order": "none"}, "run_times": {"this_property": ["r²SCAN+rVV10 single point with electric field gradients (8 atoms, 196 k-points): 16 s on 4 vCPUs (Intel Xeon)."]}}